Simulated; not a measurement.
{"formula": "RuTe2", "space_group": "Pa-3", "property": "point defect", "of": {"defect": "Te vacancy"}, "method": {"name": "HSE06 supercell at one k-point, with the atoms held where r²SCAN left them after a search in PBEsol, and corrected for its size", "program": "VASP 6.6.1, with our DFT code for the band gap and the permittivities, our DFT code for the step to the valence-band top, and pydefect 0.10.1 for the correction", "known_error": "Seven anion vacancies' levels were 0.5 eV from measured ones on average. Any check of this hybrid's levels against measurement, here or in the notes, used r²SCAN's step from the supercell's highest filled level to the valence-band top. None was repeated with the hybrid's own step, which is used here. That step is calculated in our DFT code, and is taken to be the same in VASP."}, "notes": ["Charges from +2 to −2 were calculated, in a supercell of 48 atoms whose images lie 11.2 Å apart. There, at one mean-value k-point, away from Γ, VASP relaxed 15 defect structures with PBEsol, and then, with r²SCAN, the best at each charge that the defect held. A relaxation stops, often at its first step in the second functional, once it is predicted to gain under 4 meV more in the first or 8 meV in the second, and that gain is counted. One that runs out of steps may have up to 50 meV left. The size correction (after Kumagai and Oba) uses a static permittivity of 23, from our DFT code's perturbation theory with r²SCAN. That functional gives this crystal a direct gap of only 0.51 eV, so the permittivity is a rough one, from a coarse k-mesh that avoids the points of high symmetry.", "The remaining notes are on the crystal's structure and ground state.", "A real form can lie above another if it is made at high pressure or temperature. DFT can also misrank two forms, as r²SCAN puts rutile above anatase, and hcp Co above bcc."], "caution": "Some of these results are doubtful; see the notes after them.", "values": {"host_band_gap_eV": 0.74, "stable_charges": [2, 1, 0], "transition_levels": [{"charges": "+2/+1", "above_valence_band_eV": 0.32, "below_conduction_band_eV": 0.42}, {"charges": "+1/0", "above_valence_band_eV": 0.53, "below_conduction_band_eV": 0.2}]}, "structure": {"cell": {"a": 6.442}, "sites": [["Ru", "4a", 0, 0, 0], ["Te", "8c", 0.3734, 0.3734, 0.3734]], "relaxed_in": "r²SCAN", "starting_structure": "a measured one from the Crystallography Open Database"}, "ground_state": {"method": "r²SCAN", "program": "our DFT code", "energy_above_hull_meV_per_atom": 11, "magnetic_order": "none"}, "notes_on_the_results": {"notes": ["VASP then ran HSE06 on three of the defect's structures and on the perfect cell, with the atoms held. Those are the states that were stable in r²SCAN or might become so, and the hybrid hasn't tested any other charge. The valence-band top is the perfect cell's highest level, moved by HSE06's own step from its k-point to the true top, and the gap of 0.7 eV is HSE06's by our DFT code. These values leave out spin–orbit coupling, which narrows the ground state's gap by 0.02 eV. The step from the perfect cell's highest filled level to the valence-band top is 0.19 eV, by two HSE06 runs in our DFT code on r²SCAN's structures: the perfect supercell at its one k-point, and the crystal's own cell on a k-mesh. Having only one k-point shifts that level, usually downwards through the exact exchange, and counting the step from it cancels that error.", "As the Fermi level rises through the gap, the defect's charge goes from +2 to +1, then 0. (+2/+1) lies 0.32 eV above the valence-band top and 0.42 eV below the conduction-band bottom. (+1/0) lies 0.53 eV above the valence-band top and 0.20 eV below the conduction-band bottom. No negative state was found to be stable in the gap.", "Counting from the valence-band top, the study from r²SCAN's energies, in the same gap, has (+2/+1) at 0.54 eV; (+1/0) at 0.69 eV.", "At a charge of 0, its 3 nearest Ru (at first 2.67 Å away) move about 0.1 Å outwards, and its nearest Te (at first 2.82 Å away) moves about 0.4 Å inwards. At a charge of +1, with one unpaired electron and 86% of the atoms' spin on one Te and three Ru, its 3 nearest Ru (at first 2.67 Å away) move about 0.15 Å outwards, and its nearest Te (at first 2.82 Å away) moves about 0.1 Å inwards. At a charge of +2, its 3 nearest Ru (at first 2.67 Å away) move about 0.15 Å outwards, and its nearest Te (at first 2.82 Å away) moves about 0.05 Å outwards.", "The charge +1 is stable by only 0.11 eV, which is within this method's error, so it may not be stable at all.", "The remaining notes are on the crystal's structure and ground state.", "The crystal lies 11 meV per atom above another structure of this formula, a measured one (COD 1528256) in space group Pnnm.", "In r²SCAN, a gap as narrow as this crystal's is often half the real one, or less."]}, "run_times": {"this_property": ["Our DFT code, r²SCAN single point (12 atoms, 32 k-points): 6 s on 4 vCPUs (AMD EPYC).", "Our DFT code, HSE06 single point with band energies (12 atoms, 54 k-points, bands at 2 k-points): 60 s on 16 vCPUs (AMD EPYC).", "Our DFT code, HSE06 single point (12 atoms, 54 k-points): 33 s on 16 vCPUs (AMD EPYC).", "Our DFT code, r²SCAN single point with band energies (12 atoms, 5×5×5 k-mesh, bands at 4 k-points): 8 s on 4 vCPUs (AMD EPYC).", "Our DFT code, r²SCAN DFPT permittivity and Born charges with their ground state (12 atoms, 32 k-points): 7.3 min on 4 vCPUs (AMD EPYC).", "Our DFT code, r²SCAN DFPT Γ-point phonons with their ground state (12 atoms, 32 k-points): 5.4 min on 16 vCPUs (AMD EPYC).", "pydefect, finite-size charge corrections, 16 runs: 2 s each on 4 vCPUs, summing to 32 s.", "Our DFT code, HSE06 single point of the perfect supercell for the step to the valence-band top (48 atoms, 1 k-point): 27 s on 16 vCPUs (Intel Xeon).", "Our DFT code, HSE06 single point with band edges for the step to the valence-band top (12 atoms, 64 k-points): 35 s on 16 vCPUs (Intel Xeon).", "Its runs, timed or not, include those on the perfect crystal, and the semilocal search for the defect's structures."]}}